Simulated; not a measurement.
{"formula": "NiPdCuZn", "space_group": "F-43m", "property": "relaxed structure and formation energy", "method": {"name": "r²SCAN", "program": "dft", "known_error": "On alloys and other crystals with few anions or none in our tests, it missed measured formation enthalpies by 0.05 eV per atom and volumes by 1.5% on average. Its competing phases and elements may have used any of our builds. Put on one zero, their energies agreed within 0.13 meV per atom in nine of ten, but about one magnetic run in fifty ended in another state."}, "notes": ["A learned potential took the relaxation's first steps, and DFT finished it. No distortion of lower symmetry was looked for, except any that an order of spins or orbitals brings, so the crystal may be unstable against one.", "The hull is built from a list of measured and predicted phases of these elements, in the same method. Most of those were relaxed by a learned potential and then loosely by DFT, which in a few left the potential's cell as it was.", "In our tests the cohesive energies of 22 transition metals missed by 0.4 eV per atom on average, and a compound carries its elements' errors in proportion.", "The states at the Fermi level are averaged over about 0.1 eV.", "Our list of phases has no other structure of this formula, so none was compared."], "structure": {"cell": {"a": 5.838}, "sites": [["Ni", "4a", 0, 0, 0], ["Pd", "4b", 0.5, 0.5, 0.5], ["Cu", "4c", 0.25, 0.25, 0.25], ["Zn", "4d", 0.75, 0.75, 0.75]], "relaxed_in": "r²SCAN", "before_relaxation": {"source": "a calculated one from the Alexandria database", "space_group": "F-43m", "cell": {"a": 5.917}, "sites": [["Ni", "4a", 0, 0, 0], ["Pd", "4b", 0.5, 0.5, 0.5], ["Cu", "4c", 0.25, 0.25, 0.25], ["Zn", "4d", 0.75, 0.75, 0.75]]}}, "values": {"formation_energy_eV_per_atom": -0.217, "energy_above_hull_meV_per_atom": 81, "cohesive_energy_eV_per_atom": 3.75, "band_gap_eV": 0.0, "states_at_fermi_level_per_eV_per_atom": 0.2, "unenhanced_sommerfeld_coefficient_mJ_per_K2_per_mol_of_atoms": 0.47, "density_g_per_cm3": 9.82, "volume_Å3_per_atom": 12.43, "magnetic_order": "none", "dimensions_of_bonding": 3, "is_polar": false, "nearest_neighbours_Å": {"Ni–Cu": 2.53, "Pd–Cu": 2.53, "Pd–Zn": 2.53}, "neighbours": {"Ni": "4 Cu at 2.53 Å, 4 Zn at 2.53 Å and 6 Pd at 2.92 Å", "Pd": "4 Cu at 2.53 Å, 4 Zn at 2.53 Å and 6 Ni at 2.92 Å", "Cu": "4 Pd at 2.53 Å, 4 Ni at 2.53 Å and 6 Zn at 2.92 Å", "Zn": "4 Pd at 2.53 Å, 4 Ni at 2.53 Å and 6 Cu at 2.92 Å"}, "lowest_mixture_of_other_formulas": [{"formula": "PdZn", "space_group": "P4/mmm", "share_of_atoms": 0.5, "formation_energy_eV_per_atom": -0.596, "structure_is_from": "the Materials Project"}, {"formula": "Cu", "share_of_atoms": 0.25}, {"formula": "Ni", "share_of_atoms": 0.25}], "energy_above_that_mixture_meV_per_atom": 81}, "notes_on_the_results": {"notes": ["The formation energy is relative to ferromagnetic fcc Ni, fcc Pd (ferromagnetic in r²SCAN, unlike the real metal; the moments lower that metal by about 10 meV per Pd atom), fcc Cu and hcp Zn.", "No lower state came from starting with parallel or opposed spins."]}, "run_times": {"relaxation_and_ground_state": ["The learned potential PET-OMat, first guess at the structure, which DFT may not use (4 atoms): 9 s on 4 vCPUs (Intel Xeon).", "r²SCAN single point, 8 runs: from 5 s (4 atoms, 9×9×9 k-mesh, light settings) to 24 s (8 atoms, 432 k-points, spin-polarised, light settings) on 4 vCPUs (Intel Xeon), summing to 86 s.", "r²SCAN relaxation, 2 runs (4 atoms): 8 s (9×9×9 k-mesh, 5 steps) and 17 s (16×16×16 k-mesh, 3 steps) on 4 vCPUs (Intel Xeon).", "r²SCAN single point with band energies (4 atoms, 1,024 k-points, bands at 145 k-points): 17 s on 4 vCPUs (Intel Xeon).", "Together these used 9.1 vCPU-minutes."]}}